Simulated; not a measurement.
{"series": "ZrO2 with n Y on cation sites and n Cl on anion sites, in a cell of 32 formula units, stress-free", "what_changes": "the number n", "about": "These values are gathered from the members' own records, and the series may have further members that aren't given here. A pair of members is compared in the methods that have both. The methods disagree on it if two put it in opposite orders, each by more than any stated margin, and it's otherwise too close to tell if one is within that margin. Signs are counted likewise. A percentage is null where the mean size is within the margin. Agreement between methods doesn't show that they're right.", "quantities": [{"quantity": "the monoclinic (P2₁/c) phase's energy over the polar phase's, in meV per formula unit", "methods_and_checks": ["DFT, from structures that the learned potential PET-MAD proposed. Each semilocal functional has its own relaxations, and any other method is a single point on those of r²SCAN+rVV10. The nearest checks against measurements follow, for r²SCAN+rVV10. The tetragonal phase's energy over the monoclinic's at 0 K, against the heats of that change in hot HfO2 and ZrO2: 28% too high on 2 values (mark 30%); the change is 98% off. This missed our marks. Whether the dopants with which one lab found a high remanent polarisation (Y, La, Sr, Ba, Nd, Sm and Er) favour polar over monoclinic HfO2, at 6.25%, more than those with a low one (Al, Ga, In, Mg, Co and Ni): 42 of 42 pairs go the right way. This met our marks. The order within either group wasn't tested. Which way HfO2's phases move with more Y, Sr, Ba, Mg or Ce, against experiment: 5 of 6 go the right way. This met our marks. The wrong one is Mg's."], "members": [{"member": "n = 0 (Zr32O64)", "r²SCAN+rVV10": -34.2, "r²SCAN": -50.4, "PBEsol": -52.7, "LDA": -39.5, "HSE06": -62.7, "RPA@r²SCAN": -39.3}, {"member": "n = 1 (Zr31YO63Cl)", "r²SCAN+rVV10": -38.7, "r²SCAN": -52.1, "PBEsol": -54.6, "LDA": -43.4, "HSE06": -62.7}, {"member": "n = 2 (Zr30Y2O62Cl2)", "r²SCAN+rVV10": -42.1, "r²SCAN": -53.4, "PBEsol": -56.1, "LDA": -46.3, "HSE06": -62.4}], "agreement": {"margin": 2.0, "all methods": {"on_each_member's_sign": {"agree": 3, "disagree": 0}, "on_each_pair's_order": {"agree": 0, "disagree": 0, "too_close_to_tell": 3}}, "r²SCAN against r²SCAN+rVV10": {"on_each_member's_sign": {"agree": 3, "disagree": 0}, "on_each_pair's_order": {"agree": 1, "disagree": 0, "too_close_to_tell": 2}, "mean_difference": -13.6, "mean_absolute_difference_as_percent_of_the_mean_size": 35.6, "mean_absolute_difference_in_changes_between_members_as_percent_of_their_mean_size": 62.0}, "PBEsol against r²SCAN+rVV10": {"on_each_member's_sign": {"agree": 3, "disagree": 0}, "on_each_pair's_order": {"agree": 1, "disagree": 0, "too_close_to_tell": 2}, "mean_difference": -16.1, "mean_absolute_difference_as_percent_of_the_mean_size": 42.1, "mean_absolute_difference_in_changes_between_members_as_percent_of_their_mean_size": 57.0}, "LDA against r²SCAN+rVV10": {"on_each_member's_sign": {"agree": 3, "disagree": 0}, "on_each_pair's_order": {"agree": 3, "disagree": 0}, "mean_difference": -4.73, "mean_absolute_difference_as_percent_of_the_mean_size": 12.3, "mean_absolute_difference_in_changes_between_members_as_percent_of_their_mean_size": 13.9}, "HSE06 against r²SCAN+rVV10": {"on_each_member's_sign": {"agree": 3, "disagree": 0}, "on_each_pair's_order": {"agree": 0, "disagree": 0, "too_close_to_tell": 3}, "mean_difference": -24.3, "mean_absolute_difference_as_percent_of_the_mean_size": 63.3, "mean_absolute_difference_in_changes_between_members_as_percent_of_their_mean_size": 103.8}}}, {"quantity": "the tetragonal (P4₂/nmc) phase's energy over the polar phase's, in meV per formula unit", "methods_and_checks": ["DFT, from structures that the learned potential PET-MAD proposed. Each semilocal functional has its own relaxations, and any other method is a single point on those of r²SCAN+rVV10. The nearest checks against measurements follow, for r²SCAN+rVV10. The tetragonal phase's energy over the monoclinic's at 0 K, against the heats of that change in hot HfO2 and ZrO2: 28% too high on 2 values (mark 30%); the change is 98% off. This missed our marks. Whether the dopants with which one lab found a high remanent polarisation (Y, La, Sr, Ba, Nd, Sm and Er) favour polar over monoclinic HfO2, at 6.25%, more than those with a low one (Al, Ga, In, Mg, Co and Ni): 42 of 42 pairs go the right way. This met our marks. The order within either group wasn't tested. Which way HfO2's phases move with more Y, Sr, Ba, Mg or Ce, against experiment: 5 of 6 go the right way. This met our marks. The wrong one is Mg's."], "members": [{"member": "n = 0 (Zr32O64)", "r²SCAN+rVV10": 26.8, "r²SCAN": 30.4, "PBEsol": 26.0, "LDA": 10.1, "HSE06": 31.7, "RPA@r²SCAN": 24.3}, {"member": "n = 1 (Zr31YO63Cl)", "r²SCAN+rVV10": 37.1, "r²SCAN": 35.1, "PBEsol": 34.7, "LDA": 26.4, "HSE06": 36.1}, {"member": "n = 2 (Zr30Y2O62Cl2)", "r²SCAN+rVV10": 30.9, "r²SCAN": 28.5, "PBEsol": 27.3, "LDA": 20.8, "HSE06": 29.1}], "agreement": {"margin": 2.0, "all methods": {"on_each_member's_sign": {"agree": 3, "disagree": 0}, "on_each_pair's_order": {"agree": 2, "disagree": 1}}, "r²SCAN against r²SCAN+rVV10": {"on_each_member's_sign": {"agree": 3, "disagree": 0}, "on_each_pair's_order": {"agree": 2, "disagree": 0, "too_close_to_tell": 1}, "mean_difference": -0.267, "mean_absolute_difference_as_percent_of_the_mean_size": 8.4, "mean_absolute_difference_in_changes_between_members_as_percent_of_their_mean_size": 58.3}, "PBEsol against r²SCAN+rVV10": {"on_each_member's_sign": {"agree": 3, "disagree": 0}, "on_each_pair's_order": {"agree": 2, "disagree": 0, "too_close_to_tell": 1}, "mean_difference": -2.27, "mean_absolute_difference_as_percent_of_the_mean_size": 7.2, "mean_absolute_difference_in_changes_between_members_as_percent_of_their_mean_size": 27.2}, "LDA against r²SCAN+rVV10": {"on_each_member's_sign": {"agree": 3, "disagree": 0}, "on_each_pair's_order": {"agree": 3, "disagree": 0}, "mean_difference": -12.5, "mean_absolute_difference_as_percent_of_the_mean_size": 39.6, "mean_absolute_difference_in_changes_between_members_as_percent_of_their_mean_size": 64.1}, "HSE06 against r²SCAN+rVV10": {"on_each_member's_sign": {"agree": 3, "disagree": 0}, "on_each_pair's_order": {"agree": 2, "disagree": 1}, "mean_difference": 0.7, "mean_absolute_difference_as_percent_of_the_mean_size": 8.1, "mean_absolute_difference_in_changes_between_members_as_percent_of_their_mean_size": 65.0}}}, {"quantity": "the polar phase's gap, in eV", "methods_and_checks": ["DFT, from structures that the learned potential PET-MAD proposed. Each semilocal functional has its own relaxations, and any other method is a single point on those of r²SCAN+rVV10. The gap counts a defect's level. The nearest checks against measurements follow. The HSE06 gap, against a film of Hf0.5Zr0.5O2: 6% too high on 1 value (mark 10%). This met our marks."], "members": [{"member": "n = 0 (Zr32O64)", "r²SCAN+rVV10": 4.4, "r²SCAN": 4.4, "PBEsol": 3.87, "LDA": 3.9, "HSE06": 5.52, "G₀W₀@r²SCAN": 5.76}, {"member": "n = 1 (Zr31YO63Cl)", "r²SCAN+rVV10": 4.25, "r²SCAN": 4.26, "PBEsol": 3.73, "LDA": 3.75, "HSE06": 5.36}, {"member": "n = 2 (Zr30Y2O62Cl2)", "r²SCAN+rVV10": 4.29, "r²SCAN": 4.3, "PBEsol": 3.77, "LDA": 3.78, "HSE06": 5.39}], "agreement": {"margin": 0.03, "all methods": {"on_each_member's_sign": {"agree": 3, "disagree": 0}, "on_each_pair's_order": {"agree": 2, "disagree": 0, "too_close_to_tell": 1}}, "r²SCAN against r²SCAN+rVV10": {"on_each_member's_sign": {"agree": 3, "disagree": 0}, "on_each_pair's_order": {"agree": 3, "disagree": 0}, "mean_difference": 0.00667, "mean_absolute_difference_as_percent_of_the_mean_size": 0.2, "mean_absolute_difference_in_changes_between_members_as_percent_of_their_mean_size": 6.7}, "PBEsol against r²SCAN+rVV10": {"on_each_member's_sign": {"agree": 3, "disagree": 0}, "on_each_pair's_order": {"agree": 3, "disagree": 0}, "mean_difference": -0.523, "mean_absolute_difference_as_percent_of_the_mean_size": 12.1, "mean_absolute_difference_in_changes_between_members_as_percent_of_their_mean_size": 6.7}, "LDA against r²SCAN+rVV10": {"on_each_member's_sign": {"agree": 3, "disagree": 0}, "on_each_pair's_order": {"agree": 2, "disagree": 0, "too_close_to_tell": 1}, "mean_difference": -0.503, "mean_absolute_difference_as_percent_of_the_mean_size": 11.7, "mean_absolute_difference_in_changes_between_members_as_percent_of_their_mean_size": 6.7}, "HSE06 against r²SCAN+rVV10": {"on_each_member's_sign": {"agree": 3, "disagree": 0}, "on_each_pair's_order": {"agree": 2, "disagree": 0, "too_close_to_tell": 1}, "mean_difference": 1.11, "mean_absolute_difference_as_percent_of_the_mean_size": 25.7, "mean_absolute_difference_in_changes_between_members_as_percent_of_their_mean_size": 13.3}}}, {"quantity": "the barrier to uniform reversal by the tetragonal structure, in meV per formula unit", "methods_and_checks": ["DFT, from structures that the learned potential PET-MAD proposed. Each semilocal functional has its own relaxations, and any other method is a single point on those of r²SCAN+rVV10. A barrier is its top over the starting state, so it leaves out the larger climb from any lower structure on the way. Barriers have no measured values. The nearest checks against measurements follow, for r²SCAN+rVV10. The steepest slope of a uniform reversal's energy against its polarisation, on the route where it's least, against the coercive fields along c of (111) HfO2 films with Ce, Y or Zr: 7.7 times as large on 5 values (mark 50%). This missed our marks. Films switch by nuclei and moving walls."], "members": [{"member": "n = 0 (Zr32O64)", "r²SCAN+rVV10": 42.2, "r²SCAN": 40.8, "PBEsol": 41.5, "LDA": 39.0, "HSE06": 41.1, "RPA@r²SCAN": 45.6}, {"member": "n = 1 (Zr31YO63Cl)", "r²SCAN+rVV10": 50.2, "r²SCAN": 49.1, "PBEsol": 47.5, "LDA": 45.2, "HSE06": 47.2}, {"member": "n = 2 (Zr30Y2O62Cl2)", "r²SCAN+rVV10": 68.2, "r²SCAN": 65.0, "PBEsol": 63.0, "LDA": 57.8, "HSE06": 65.4}], "agreement": {"margin": 2.0, "all methods": {"on_each_member's_sign": {"agree": 3, "disagree": 0}, "on_each_pair's_order": {"agree": 3, "disagree": 0}}, "r²SCAN against r²SCAN+rVV10": {"on_each_member's_sign": {"agree": 3, "disagree": 0}, "on_each_pair's_order": {"agree": 3, "disagree": 0}, "mean_difference": -1.9, "mean_absolute_difference_as_percent_of_the_mean_size": 3.5, "mean_absolute_difference_in_changes_between_members_as_percent_of_their_mean_size": 8.1}, "PBEsol against r²SCAN+rVV10": {"on_each_member's_sign": {"agree": 3, "disagree": 0}, "on_each_pair's_order": {"agree": 3, "disagree": 0}, "mean_difference": -2.87, "mean_absolute_difference_as_percent_of_the_mean_size": 5.4, "mean_absolute_difference_in_changes_between_members_as_percent_of_their_mean_size": 17.3}, "LDA against r²SCAN+rVV10": {"on_each_member's_sign": {"agree": 3, "disagree": 0}, "on_each_pair's_order": {"agree": 3, "disagree": 0}, "mean_difference": -6.2, "mean_absolute_difference_as_percent_of_the_mean_size": 11.6, "mean_absolute_difference_in_changes_between_members_as_percent_of_their_mean_size": 27.7}, "HSE06 against r²SCAN+rVV10": {"on_each_member's_sign": {"agree": 3, "disagree": 0}, "on_each_pair's_order": {"agree": 3, "disagree": 0}, "mean_difference": -2.3, "mean_absolute_difference_as_percent_of_the_mean_size": 4.3, "mean_absolute_difference_in_changes_between_members_as_percent_of_their_mean_size": 7.3}}}, {"quantity": "the barrier to uniform reversal across the cation planes, in meV per formula unit", "methods_and_checks": ["DFT, from structures that the learned potential PET-MAD proposed. Each semilocal functional has its own relaxations, and any other method is a single point on those of r²SCAN+rVV10. A barrier is its top over the starting state, so it leaves out the larger climb from any lower structure on the way. Barriers have no measured values. The nearest checks against measurements follow, for r²SCAN+rVV10. The steepest slope of a uniform reversal's energy against its polarisation, on the route where it's least, against the coercive fields along c of (111) HfO2 films with Ce, Y or Zr: 7.7 times as large on 5 values (mark 50%). This missed our marks. Films switch by nuclei and moving walls."], "members": [{"member": "n = 0 (Zr32O64)", "r²SCAN+rVV10": 129.1, "r²SCAN": 142.4, "PBEsol": 134.8, "LDA": 130.7, "HSE06": 163.8, "RPA@r²SCAN": 144.0}, {"member": "n = 1 (Zr31YO63Cl)", "r²SCAN+rVV10": 123.3, "r²SCAN": 134.8, "PBEsol": 128.1, "LDA": 125.6, "HSE06": 154.7}, {"member": "n = 2 (Zr30Y2O62Cl2)", "r²SCAN+rVV10": 106.3, "r²SCAN": 116.5, "PBEsol": 110.0, "LDA": 108.3, "HSE06": 134.1}], "agreement": {"margin": 2.0, "all methods": {"on_each_member's_sign": {"agree": 3, "disagree": 0}, "on_each_pair's_order": {"agree": 3, "disagree": 0}}, "r²SCAN against r²SCAN+rVV10": {"on_each_member's_sign": {"agree": 3, "disagree": 0}, "on_each_pair's_order": {"agree": 3, "disagree": 0}, "mean_difference": 11.7, "mean_absolute_difference_as_percent_of_the_mean_size": 9.8, "mean_absolute_difference_in_changes_between_members_as_percent_of_their_mean_size": 13.6}, "PBEsol against r²SCAN+rVV10": {"on_each_member's_sign": {"agree": 3, "disagree": 0}, "on_each_pair's_order": {"agree": 3, "disagree": 0}, "mean_difference": 4.73, "mean_absolute_difference_as_percent_of_the_mean_size": 4.0, "mean_absolute_difference_in_changes_between_members_as_percent_of_their_mean_size": 8.8}, "LDA against r²SCAN+rVV10": {"on_each_member's_sign": {"agree": 3, "disagree": 0}, "on_each_pair's_order": {"agree": 3, "disagree": 0}, "mean_difference": 1.97, "mean_absolute_difference_as_percent_of_the_mean_size": 1.6, "mean_absolute_difference_in_changes_between_members_as_percent_of_their_mean_size": 3.1}, "HSE06 against r²SCAN+rVV10": {"on_each_member's_sign": {"agree": 3, "disagree": 0}, "on_each_pair's_order": {"agree": 3, "disagree": 0}, "mean_difference": 31.3, "mean_absolute_difference_as_percent_of_the_mean_size": 26.2, "mean_absolute_difference_in_changes_between_members_as_percent_of_their_mean_size": 30.3}}}, {"quantity": "the barrier on the lowest free path found, in meV per formula unit", "methods_and_checks": ["DFT, from structures that the learned potential PET-MAD proposed. Each semilocal functional has its own relaxations, and any other method is a single point on those of r²SCAN+rVV10. A barrier is its top over the starting state, so it leaves out the larger climb from any lower structure on the way. On a free path the rows of atoms needn't reverse in step, so its barrier depends on the cell's size. The main method is r²SCAN+rVV10. The other methods have only the saddle that is highest in the main one. Barriers have no measured values. The nearest checks against measurements follow, for r²SCAN+rVV10. The steepest slope of a uniform reversal's energy against its polarisation, on the route where it's least, against the coercive fields along c of (111) HfO2 films with Ce, Y or Zr: 7.7 times as large on 5 values (mark 50%). This missed our marks. Films switch by nuclei and moving walls."], "members": [{"member": "n = 0 (Zr32O64)", "note": "Its rows are in step at its top.", "r²SCAN+rVV10": 42.2, "r²SCAN": 40.8, "PBEsol": 41.6, "LDA": 38.3, "HSE06": 40.9}, {"member": "n = 1 (Zr31YO63Cl)", "r²SCAN+rVV10": 42.0, "r²SCAN": 40.6, "PBEsol": 38.8, "LDA": 32.4, "HSE06": 40.0}, {"member": "n = 2 (Zr30Y2O62Cl2)", "r²SCAN+rVV10": 38.4, "r²SCAN": 42.8, "PBEsol": 39.1, "LDA": 38.2, "HSE06": 49.0}], "agreement": {"margin": 2.0, "all methods": {"on_each_member's_sign": {"agree": 3, "disagree": 0}, "on_each_pair's_order": {"agree": 0, "disagree": 2, "too_close_to_tell": 1}}, "r²SCAN against r²SCAN+rVV10": {"on_each_member's_sign": {"agree": 3, "disagree": 0}, "on_each_pair's_order": {"agree": 0, "disagree": 1, "too_close_to_tell": 2}, "mean_difference": 0.533, "mean_absolute_difference_as_percent_of_the_mean_size": 5.9, "mean_absolute_difference_in_changes_between_members_as_percent_of_their_mean_size": 152.6}, "PBEsol against r²SCAN+rVV10": {"on_each_member's_sign": {"agree": 3, "disagree": 0}, "on_each_pair's_order": {"agree": 1, "disagree": 0, "too_close_to_tell": 2}, "mean_difference": -1.03, "mean_absolute_difference_as_percent_of_the_mean_size": 3.7, "mean_absolute_difference_in_changes_between_members_as_percent_of_their_mean_size": 102.6}, "LDA against r²SCAN+rVV10": {"on_each_member's_sign": {"agree": 3, "disagree": 0}, "on_each_pair's_order": {"agree": 0, "disagree": 1, "too_close_to_tell": 2}, "mean_difference": -4.57, "mean_absolute_difference_as_percent_of_the_mean_size": 11.2, "mean_absolute_difference_in_changes_between_members_as_percent_of_their_mean_size": 247.4}, "HSE06 against r²SCAN+rVV10": {"on_each_member's_sign": {"agree": 3, "disagree": 0}, "on_each_pair's_order": {"agree": 0, "disagree": 2, "too_close_to_tell": 1}, "mean_difference": 2.43, "mean_absolute_difference_as_percent_of_the_mean_size": 11.3, "mean_absolute_difference_in_changes_between_members_as_percent_of_their_mean_size": 331.6}}}, {"quantity": "the polarisation that reverses by the tetragonal structure, in μC/cm²", "methods_and_checks": ["DFT, from structures that the learned potential PET-MAD proposed. Each semilocal functional has its own relaxations, and any other method is a single point on those of r²SCAN+rVV10. The nearest checks against measurements follow, for r²SCAN+rVV10. The polarisation by the tetragonal route, against spontaneous ones inferred from Y-doped HfO2 films: 12% off on 3 values (mark 20%). This met our marks. That polarisation, against √3 times the remanent one of (111) HfO2 films with Ce, Y or Zr: 2.1 times as large on 5 values (mark 20%); the changes are 46% off; 2 of 2 go the right way. This missed our marks. A remanent value counts only the part of a film that is polar and switches."], "members": [{"member": "n = 0 (Zr32O64)", "r²SCAN+rVV10": 53.7, "r²SCAN": 51.7, "PBEsol": 54.5, "LDA": 56.4}, {"member": "n = 1 (Zr31YO63Cl)", "r²SCAN+rVV10": 52.6, "r²SCAN": 50.5, "PBEsol": 53.2, "LDA": 55.3}, {"member": "n = 2 (Zr30Y2O62Cl2)", "r²SCAN+rVV10": 51.4, "r²SCAN": 49.1, "PBEsol": 52.0, "LDA": 54.4}], "agreement": {"margin": 0.3, "all methods": {"on_each_member's_sign": {"agree": 3, "disagree": 0}, "on_each_pair's_order": {"agree": 3, "disagree": 0}}, "r²SCAN against r²SCAN+rVV10": {"on_each_member's_sign": {"agree": 3, "disagree": 0}, "on_each_pair's_order": {"agree": 3, "disagree": 0}, "mean_difference": -2.13, "mean_absolute_difference_as_percent_of_the_mean_size": 4.1, "mean_absolute_difference_in_changes_between_members_as_percent_of_their_mean_size": 13.0}, "PBEsol against r²SCAN+rVV10": {"on_each_member's_sign": {"agree": 3, "disagree": 0}, "on_each_pair's_order": {"agree": 3, "disagree": 0}, "mean_difference": 0.667, "mean_absolute_difference_as_percent_of_the_mean_size": 1.3, "mean_absolute_difference_in_changes_between_members_as_percent_of_their_mean_size": 8.7}, "LDA against r²SCAN+rVV10": {"on_each_member's_sign": {"agree": 3, "disagree": 0}, "on_each_pair's_order": {"agree": 3, "disagree": 0}, "mean_difference": 2.8, "mean_absolute_difference_as_percent_of_the_mean_size": 5.3, "mean_absolute_difference_in_changes_between_members_as_percent_of_their_mean_size": 13.0}}}, {"quantity": "the polarisation that reverses across the cation planes, in μC/cm²", "methods_and_checks": ["DFT, from structures that the learned potential PET-MAD proposed. Each semilocal functional has its own relaxations, and any other method is a single point on those of r²SCAN+rVV10. The nearest checks against measurements follow, for r²SCAN+rVV10. The polarisation by the tetragonal route, against spontaneous ones inferred from Y-doped HfO2 films: 12% off on 3 values (mark 20%). This met our marks. That polarisation, against √3 times the remanent one of (111) HfO2 films with Ce, Y or Zr: 2.1 times as large on 5 values (mark 20%); the changes are 46% off; 2 of 2 go the right way. This missed our marks. A remanent value counts only the part of a film that is polar and switches."], "members": [{"member": "n = 0 (Zr32O64)", "r²SCAN+rVV10": 66.5, "r²SCAN": 67.8, "PBEsol": 66.2, "LDA": 66.1}, {"member": "n = 1 (Zr31YO63Cl)", "r²SCAN+rVV10": 64.4, "r²SCAN": 65.8, "PBEsol": 64.3, "LDA": 64.1}, {"member": "n = 2 (Zr30Y2O62Cl2)", "r²SCAN+rVV10": 62.1, "r²SCAN": 63.7, "PBEsol": 62.1, "LDA": 61.8}], "agreement": {"margin": 0.3, "all methods": {"on_each_member's_sign": {"agree": 3, "disagree": 0}, "on_each_pair's_order": {"agree": 3, "disagree": 0}}, "r²SCAN against r²SCAN+rVV10": {"on_each_member's_sign": {"agree": 3, "disagree": 0}, "on_each_pair's_order": {"agree": 3, "disagree": 0}, "mean_difference": 1.43, "mean_absolute_difference_as_percent_of_the_mean_size": 2.2, "mean_absolute_difference_in_changes_between_members_as_percent_of_their_mean_size": 6.8}, "PBEsol against r²SCAN+rVV10": {"on_each_member's_sign": {"agree": 3, "disagree": 0}, "on_each_pair's_order": {"agree": 3, "disagree": 0}, "mean_difference": -0.133, "mean_absolute_difference_as_percent_of_the_mean_size": 0.2, "mean_absolute_difference_in_changes_between_members_as_percent_of_their_mean_size": 6.8}, "LDA against r²SCAN+rVV10": {"on_each_member's_sign": {"agree": 3, "disagree": 0}, "on_each_pair's_order": {"agree": 3, "disagree": 0}, "mean_difference": -0.333, "mean_absolute_difference_as_percent_of_the_mean_size": 0.5, "mean_absolute_difference_in_changes_between_members_as_percent_of_their_mean_size": 2.3}}}]}